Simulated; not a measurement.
{"material": "amorphous SiO₂/largely crystalline HfO₂ with an oxide layer of 50% Ba and 50% Yb", "family": "dipole layers between amorphous silica and largely crystalline hafnia", "design": {"dopant": "Ba", "codopant": "Yb", "share": 50}, "added_cations_1e14_per_cm2": {"Ba": 3.63, "Yb": 3.63}, "method": "Learned potentials made this structure. NEP89 quenched the two films, and PET-MAD relaxed them, and then, with every mass set to 25 u, melted the middle of the stack at 5000 K, held it at 3200 K for 4.5 ps, cooled it to 1400 K in 9 ps and then to 100 K, and relaxed it. r²SCAN in VASP at 420 eV (PAW, Γ point, dipole correction) then relaxed it for up to 12 steps, towards 0.12 eV/Å. Atoms tagged 0 stayed where the potentials put them, and those tagged 2 moved as one body. A threshold shift is the vacuum step of a blank, which is the same stack with a layer of HfO₂, less this stack's. The learned potential is poor for open 4f shells, so it melted Lu in place of Yb, and only the DFT relaxation tells the two apart. There Yb is trivalent, with its 4f electrons held in the core, so their levels are left out of the gap. Our DFT code has no PAW file of Eu, Gd or Yb with 4f in the core, so VASP calculated these cells. The undoped ones are our DFT code's.", "check_against_measurements": "This method missed its check: for six elements, differences between mean shifts were 0.32 V off, where 0.25 was allowed and predicting no change gives 0.44. That supports a large change's direction, and not its size. The other quantities are unchecked. No measured shift was compared for Ba. No measured shift was compared for Yb.", "limits": "There is no silicon channel, gate metal or fixed charge, and the layer was put at the interface by hand. The potentials have no explicit long-range electrostatics. PET-MAD's energies favour large dipoles more than r²SCAN's do, so it probably exaggerates differences between layers. The slab's free faces can set its gap. The melt's height is fixed by an assumed volume for each oxide, which the added thickness mostly repeats.", "note": "This is one small glass. Its step scatters from glass to glass by 0.6 to 1.2 V, depending on the layer, so only the mean of many is a prediction. A state's shares are of its weight inside VASP's PAW spheres, and another division would give other shares.", "zero_of_the_shifts": "The blank only adds HfO₂ to HfO₂, which should shift nothing, yet its vacuum step lies 0.26 ± 0.05 V from that of the stack with no layer, for an unknown cause. So the zero of these shifts is unsure by about that much, and those from the blank were mostly more negative than the measured ones.", "threshold_shift_of_all_cells_V": {"mean": -0.922, "standard_error": 0.08, "cells": 127, "mean_from_the_stack_with_no_layer": -0.654}, "r2SCAN": {"vacuum_step_hafnia_less_silica_eV": -1.256, "slab_gap_eV": 4.145, "highest_filled_state_shares": {"Si": 0.02, "O": 0.97, "Hf": 0.0, "Ba": 0.0, "Yb": 0.0}, "lowest_empty_state_shares": {"Si": 0.0, "O": 0.14, "Hf": 0.86, "Ba": 0.0, "Yb": 0.0}, "threshold_shift_V": -1.049, "largest_force_left_eV_per_angstrom": 0.334, "dopants": {"Ba": {"effective_coordination_number": 5.51, "oxygen_bond_angstrom": 2.791, "share_of_its_oxygens_on_Si": 0.64, "share_of_its_oxygens_on_Hf": 0.45}, "Yb": {"effective_coordination_number": 5.03, "oxygen_bond_angstrom": 2.187, "share_of_its_oxygens_on_Si": 0.59, "share_of_its_oxygens_on_Hf": 0.55}}, "Si_O_Si_bridges": 40, "oxygens_on_one_Si": 16, "O_O_bonds": 0}, "structure_from_the_learned_potentials": {"cell_angstrom": [10.5, 10.5, 30.0], "elements": "Si O Si Si Si O O Si O O Si O O O O O Si O Si O O O O Si O Si Si O O O O Si O O O Si Si Si O O O Si Si Si Si O Si O O O O O O Si O O Si O O O O O O O O O Si O O Si O O Hf Hf O O O O Hf O Hf O O O O O O O Hf O O O O Hf Hf O O O Hf Hf O O Hf Hf O O O Hf O O O O O O O Hf Hf O Hf O O O O O O O O Hf O Hf O Hf Hf O O Hf O Hf O Hf O Hf Hf O O Ba Yb Yb O Ba Ba O O Yb O O O Yb O Ba O O", "tags": "000101000001100001110101011000110100001110110110101011000011010011101011212221211122111211212222122122212211221122212211112211121211211221221111111111111111111111", "positions_angstrom": [[4.517, 4.554, 6.472], [3.075, 4.313, 7.166], [4.161, 9.939, 6.489], [8.28, 0.368, 12.882], [8.043, 7.101, 6.555], [4.064, 0.708, 10.562], [4.951, 3.144, 5.816], [3.866, 0.668, 8.97], [1.1, 3.578, 8.832], [8.564, 9.489, 8.921], [5.426, 1.963, 6.833], [9.06, 8.327, 11.194], [0.012, 10.385, 10.606], [9.339, 2.092, 8.56], [1.422, 2.11, 6.725], [8.844, 5.83, 5.958], [1.598, 0.598, 7.306], [7.919, 9.466, 13.531], [3.296, 1.662, 11.665], [7.204, 3.929, 11.567], [9.036, 8.365, 6.617], [7.977, 0.204, 11.26], [6.899, 2.22, 7.398], [8.706, 4.377, 11.759], [2.257, 0.732, 8.784], [8.246, 5.217, 14.428], [9.031, 9.768, 10.429], [7.51, 6.721, 8.053], [4.508, 1.939, 8.187], [8.569, 0.456, 6.664], [2.762, 7.554, 13.861], [10.161, 7.044, 11.366], [5.689, 4.797, 7.579], [2.794, 1.381, 15.712], [2.621, 10.382, 6.27], [6.006, 6.187, 8.351], [9.541, 4.578, 6.674], [8.461, 1.982, 7.179], [1.428, 9.651, 12.803], [5.58, 6.107, 9.881], [0.765, 6.77, 10.297], [9.264, 9.726, 7.454], [3.942, 1.572, 14.604], [4.244, 6.842, 13.94], [1.624, 3.633, 7.279], [1.666, 1.532, 11.658], [0.648, 0.342, 12.037], [5.227, 0.574, 6.018], [0.338, 7.255, 12.855], [0.638, 4.596, 6.415], [9.881, 0.781, 13.0], [5.017, 7.252, 7.631], [0.731, 8.538, 15.177], [1.297, 8.282, 13.701], [9.304, 4.631, 8.308], [4.519, 5.859, 5.481], [5.155, 7.275, 6.004], [0.322, 10.137, 7.498], [7.408, 1.527, 13.649], [9.103, 4.298, 13.362], [6.736, 7.377, 5.62], [5.263, 0.764, 15.12], [4.384, 8.617, 5.583], [4.37, 9.854, 8.129], [8.209, 6.79, 14.075], [9.766, 3.583, 10.778], [6.793, 1.303, 15.154], [8.979, 3.137, 6.157], [4.292, 6.018, 15.39], [10.008, 3.449, 9.193], [3.787, 3.171, 11.47], [6.652, 4.776, 14.399], [3.705, 2.921, 22.998], [0.642, 3.873, 19.198], [8.949, 1.51, 22.513], [3.708, 1.549, 24.473], [1.958, 4.039, 22.696], [3.655, 8.026, 20.823], [0.207, 2.925, 22.994], [8.316, 9.306, 18.09], [5.483, 6.956, 20.362], [4.005, 5.598, 19.962], [5.454, 1.511, 22.512], [3.703, 6.809, 24.444], [1.719, 5.402, 18.666], [0.028, 3.591, 17.367], [9.014, 6.95, 19.085], [1.96, 9.296, 22.684], [5.158, 4.113, 19.277], [6.673, 5.311, 20.202], [7.206, 4.37, 24.517], [0.205, 2.492, 20.854], [3.702, 4.367, 24.519], [0.209, 8.179, 22.965], [5.454, 5.517, 24.082], [8.954, 4.036, 22.702], [6.413, 4.89, 17.567], [3.712, 9.605, 24.503], [8.959, 0.255, 24.09], [8.759, 5.716, 20.532], [5.454, 4.037, 22.707], [0.208, 4.369, 24.511], [7.209, 8.176, 22.969], [5.427, 1.237, 20.531], [0.205, 6.809, 24.436], [5.451, 6.764, 22.49], [4.066, 3.723, 17.494], [8.792, 1.819, 20.279], [5.463, 9.294, 22.688], [1.958, 6.769, 22.486], [2.071, 2.419, 19.157], [8.536, 1.676, 18.251], [7.203, 1.551, 24.474], [0.21, 9.607, 24.503], [0.208, 1.55, 24.464], [8.959, 8.846, 19.936], [3.71, 8.177, 22.966], [7.203, 6.809, 24.445], [7.013, 0.371, 17.982], [8.957, 3.913, 19.526], [4.952, 10.388, 17.933], [3.654, 0.196, 20.443], [8.95, 6.766, 22.487], [7.212, 9.606, 24.508], [7.286, 0.172, 20.098], [5.746, 2.107, 18.72], [0.265, 5.354, 20.708], [1.957, 5.517, 24.075], [4.264, 2.898, 20.727], [7.203, 2.923, 23.0], [0.238, 8.082, 20.824], [5.28, 4.338, 15.992], [8.956, 5.517, 24.077], [5.3, 7.933, 18.672], [7.332, 7.95, 20.882], [5.461, 0.255, 24.092], [1.962, 1.513, 22.511], [1.855, 6.708, 20.204], [8.958, 9.294, 22.685], [1.961, 0.255, 24.089], [6.812, 2.665, 16.051], [1.595, 0.888, 20.298], [3.64, 9.125, 18.99], [5.504, 7.845, 13.877], [3.693, 1.044, 13.108], [3.055, 5.608, 10.3], [5.415, 4.015, 12.6], [3.539, 1.609, 17.707], [2.117, 0.026, 18.43], [6.996, 7.601, 16.454], [1.126, 6.081, 16.365], [10.157, 0.131, 20.036], [2.146, 7.895, 18.611], [7.225, 7.769, 12.631], [7.6, 0.202, 16.022], [4.353, 5.814, 12.68], [4.45, 3.132, 14.469], [8.368, 3.715, 17.388], [8.897, 5.978, 11.453], [0.149, 0.114, 16.504], [8.871, 5.181, 15.905], [7.089, 2.631, 20.968]]}, "structure_after_r2SCAN": {"cell_angstrom": [10.5, 10.5, 30.0], "elements": "Si O Si Si Si O O Si O O Si O O O O O Si O Si O O O O Si O Si Si O O O O Si O O O Si Si Si O O O Si Si Si Si O Si O O O O O O Si O O Si O O O O O O O O O Si O O Si O O Hf Hf O O O O Hf O Hf O O O O O O O Hf O O O O Hf Hf O O O Hf Hf O O Hf Hf O O O Hf O O O O O O O Hf Hf O Hf O O O O O O O O Hf O Hf O Hf Hf O O Hf O Hf O Hf O Hf Hf O O Ba Yb Yb O Ba Ba O O Yb O O O Yb O Ba O O", "tags": "000101000001100001110101011000110100001110110110101011000011010011101011212221211122111211212222122122212211221122212211112211121211211221221111111111111111111111", "positions_angstrom": [[4.517, 4.554, 6.472], [3.075, 4.313, 7.166], [4.161, 9.939, 6.489], [8.348, -0.031, 12.907], [8.043, 7.101, 6.555], [4.094, 0.546, 10.551], [4.951, 3.144, 5.816], [3.866, 0.668, 8.97], [1.1, 3.578, 8.832], [8.564, 9.489, 8.921], [5.426, 1.963, 6.833], [9.1, 8.072, 11.074], [0.154, 10.07, 10.665], [9.339, 2.092, 8.56], [1.422, 2.11, 6.725], [8.844, 5.83, 5.958], [1.598, 0.598, 7.306], [7.82, 9.043, 13.38], [3.374, 1.385, 11.766], [7.25, 3.7, 11.53], [9.036, 8.365, 6.617], [8.128, 0.022, 11.277], [6.899, 2.22, 7.398], [8.747, 4.153, 11.75], [2.257, 0.732, 8.784], [8.383, 4.883, 14.41], [9.129, 9.571, 10.421], [7.51, 6.721, 8.053], [4.508, 1.939, 8.187], [8.569, 0.456, 6.664], [2.836, 7.025, 13.793], [10.187, 6.793, 11.328], [5.689, 4.797, 7.579], [3.001, 0.919, 15.736], [2.621, 10.382, 6.27], [6.006, 6.187, 8.351], [9.541, 4.578, 6.674], [8.461, 1.982, 7.179], [1.621, 9.248, 12.828], [5.653, 6.15, 9.909], [0.792, 6.466, 10.272], [9.264, 9.726, 7.454], [4.152, 1.209, 14.658], [4.368, 6.418, 13.947], [1.624, 3.633, 7.279], [1.763, 1.186, 11.891], [0.763, -0.06, 12.14], [5.227, 0.574, 6.018], [0.348, 6.985, 12.823], [0.638, 4.596, 6.415], [9.975, 0.255, 13.123], [5.017, 7.252, 7.631], [0.938, 8.123, 15.213], [1.411, 7.87, 13.704], [9.304, 4.631, 8.308], [4.519, 5.859, 5.481], [5.155, 7.275, 6.004], [0.322, 10.137, 7.498], [7.512, 1.159, 13.67], [9.221, 4.002, 13.306], [6.736, 7.377, 5.62], [5.472, 0.473, 15.315], [4.384, 8.617, 5.583], [4.37, 9.854, 8.129], [8.191, 6.424, 13.973], [9.836, 3.437, 10.776], [7.038, 0.966, 15.222], [8.979, 3.137, 6.157], [4.485, 5.627, 15.41], [10.008, 3.449, 9.193], [3.798, 2.918, 11.607], [6.813, 4.346, 14.402], [4.304, 2.385, 22.904], [1.167, 3.381, 19.083], [9.547, 0.974, 22.418], [4.306, 1.013, 24.378], [2.557, 3.503, 22.601], [4.278, 7.514, 20.761], [0.805, 2.389, 22.899], [8.936, 8.872, 18.001], [6.093, 6.437, 20.274], [4.575, 5.078, 19.998], [6.053, 0.975, 22.418], [4.302, 6.273, 24.349], [2.348, 4.836, 18.622], [0.422, 3.356, 17.275], [9.646, 6.459, 19.019], [2.559, 8.76, 22.59], [5.695, 3.594, 19.269], [7.259, 4.797, 20.143], [7.805, 3.834, 24.422], [0.795, 1.997, 20.778], [4.301, 3.831, 24.424], [0.808, 7.643, 22.87], [6.053, 4.981, 23.988], [9.553, 3.5, 22.607], [6.774, 4.472, 17.576], [4.31, 9.069, 24.408], [9.557, -0.281, 23.996], [9.352, 5.23, 20.466], [6.052, 3.501, 22.612], [0.807, 3.833, 24.416], [7.807, 7.64, 22.874], [5.983, 0.693, 20.455], [0.804, 6.273, 24.342], [6.05, 6.228, 22.396], [4.546, 3.163, 17.558], [9.374, 1.348, 20.216], [6.062, 8.758, 22.593], [2.557, 6.233, 22.392], [2.51, 1.855, 18.946], [9.096, 1.248, 18.166], [7.802, 1.015, 24.379], [0.809, 9.071, 24.408], [0.806, 1.014, 24.369], [9.564, 8.346, 19.849], [4.309, 7.641, 22.871], [7.802, 6.273, 24.35], [7.62, -0.092, 17.994], [9.508, 3.421, 19.495], [5.578, 9.891, 18.044], [4.196, -0.316, 20.403], [9.549, 6.23, 22.392], [7.811, 9.07, 24.413], [7.909, -0.317, 20.063], [6.36, 1.635, 18.698], [0.847, 4.84, 20.614], [2.556, 4.981, 23.98], [4.785, 2.327, 20.674], [7.802, 2.387, 22.905], [0.814, 7.578, 20.763], [5.59, 4.004, 16.06], [9.554, 4.981, 23.982], [5.809, 7.37, 18.579], [7.927, 7.431, 20.784], [6.06, -0.281, 23.997], [2.56, 0.977, 22.416], [2.478, 6.123, 20.146], [9.557, 8.758, 22.59], [2.56, -0.281, 23.994], [7.175, 2.332, 16.067], [2.162, 0.394, 20.212], [4.2, 8.584, 18.982], [5.551, 7.504, 13.819], [4.005, 0.727, 13.127], [3.139, 5.398, 10.42], [5.545, 3.554, 12.706], [4.088, 1.04, 17.622], [2.72, -0.538, 18.384], [7.23, 7.508, 16.119], [1.466, 5.718, 16.429], [10.743, -0.354, 19.916], [2.723, 7.339, 18.592], [7.197, 7.303, 12.418], [7.878, -0.205, 15.965], [4.569, 5.386, 12.703], [4.627, 2.776, 14.606], [8.77, 3.355, 17.365], [8.885, 5.762, 11.44], [0.651, -0.225, 16.568], [9.068, 4.849, 15.851], [7.661, 2.11, 20.896]]}, "run_times": ["melt and quench of 2 cells with the learned potential PET-MAD, 64 runs (162 atoms): 2,030 to 5,521 s each on 4 vCPUs (AMD EPYC, Intel Xeon).", "r²SCAN relaxation in VASP, 128 runs (162 atoms): 865 to 6,816 s each on 16 vCPUs (AMD EPYC, Intel Xeon).", "HSE06 single point in VASP, 4 runs (162 atoms): 1,138 to 2,024 s each on 16 vCPUs (AMD EPYC, Intel Xeon)."]}